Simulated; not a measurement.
{"formula": "CrMnFe2", "space_group": "P4mm", "property": "plasma frequency and Fermi velocity", "method": {"name": "r²SCAN", "program": "The DFT code and BoltzTraP2 26.3.1", "known_error": "In our tests on 28 metals, its plasma frequencies missed the measured ones by 13% in the median and were mostly too high, most of all in the magnets Fe and FeSn, at 1.7 and 2.6 times the measured."}, "notes": ["BoltzTraP2 interpolated the bands from 864 irreducible k-points. The sums over the Fermi surface are at 300 K, without spin–orbit coupling. The plasma frequency is Drude's, unscreened. All electrons are taken to have one mean free path λ, which isn't calculated. Correlations that make electrons heavier are left out.", "These are the figures of the magnetic order that is given, and can change much with that order.", "The remaining notes are on the crystal's structure and ground state.", "r²SCAN puts the magnetic metals Cr, Fe and Co too low in energy beside many of their compounds, so one that has been made can seem unstable, most of all where that element is among its competing phases.", "r²SCAN can give a metal moments that are too large, or that the real one lacks, and can choose the wrong order."], "caution": "The crystal's structure or ground state is in some doubt; see the notes after the results.", "structure": {"cell": {"a": 2.927, "c": 5.812}, "sites": [["Cr", "1a", 0, 0, 0], ["Mn", "1b", 0.5, 0.5, 0.2534], ["Fe", "1a", 0, 0, 0.5118], ["Fe", "1b", 0.5, 0.5, 0.7386]], "relaxed_in": "r²SCAN", "starting_structure": "a calculated one from the Alexandria database"}, "values": {"plasma_frequency_eV": 3.44, "rms_fermi_velocity_1e5_m_per_s": 3.05, "resistivity_times_mean_free_path_1e-16_ohm_m2": 15.3, "lowest_plasma_frequency_eV": 3.25, "highest_plasma_frequency_eV": 3.8, "resistivity_times_mean_free_path_along_best_axis_1e-16_ohm_m2": 14.8, "resistivity_times_mean_free_path_along_worst_axis_1e-16_ohm_m2": 15.6, "spin_polarisation_of_current_percent": 65}, "ground_state": {"method": "r²SCAN", "program": "dft", "energy_above_hull_meV_per_atom": 76, "magnetic_order": "ferrimagnetic"}, "notes_on_the_results": {"notes": ["The plasma frequency is 3.25 eV in the ab plane and 3.80 along c, with a root mean square of 3.44.", "The resistivity times λ is 15.6 × 10⁻¹⁶ Ω m² in the ab plane and 14.8 along c, with a harmonic mean of 15.3.", "The mean plasma frequency is 3.13 eV for the majority spin and 1.45 eV for the minority spin, which add in squares. In these sums the two spins have 0.23 and 0.38 states per eV and atom, with root-mean-square velocities of 4.53 and 1.62 × 10⁵ m/s. With one relaxation time, the current's spin polarisation is 65%, in favour of the majority spin.", "The remaining notes are on the crystal's structure and ground state.", "The crystal's relaxation moved far from the starting structure.", "The crystal's relaxation began in space group Cmm2 with 4 atoms in the primitive cell, and ended within 0.03 Å of the higher symmetry of space group P4mm."]}, "run_times": {"this_property": ["r²SCAN single point with band energies (4 atoms, 4,096 k-points, bands at 147 k-points, spin-polarised): 71 s on 4 vCPUs (Intel Xeon).", "r²SCAN single point with band energies, 4 runs (4 atoms, 4,096 k-points, spin-polarised): from 21 s to 30 s (both of those: bands at 320 k-points) on 16 vCPUs (Intel Xeon), summing to 1.7 min.", "BoltzTraP2, band interpolation and Boltzmann transport, 3 runs (4 atoms, 10 bands): from 10 s (147 irreducible k-points) to 15 s (864 irreducible k-points) on 4 vCPUs (AMD EPYC), summing to 36 s.", "Together these used 34 vCPU-minutes."]}}